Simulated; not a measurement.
{"material": "GaN with Y on 16.7% of the cation sites, as a (0001) film at 0% biaxial strain", "series": ["GaN with 8 X on cation sites, in a cell of 48 formula units, as a film at 0% strain: the element X changes", "Wurtzites with 8 Y on cation sites, in a cell of 48 formula units, as a film at 0% strain: the host changes", "GaN with n Y on cation sites, in a cell of 48 formula units, as a film at 0% strain: the number n changes", "GaN with 8 Y on cation sites, in a cell of 48 formula units, as a film: the strain changes"], "method": "Plane-wave PAW DFT in our DFT code, with static nuclei, in a neutral periodic cell of 48 formula units, Ga40Y8N48. Structures were searched with the learned potential PET-MAD, which also proposed the steps, and relaxed on r²SCAN+rVV10's forces at the k-point (¼, ¼, ¼). Values in r²SCAN, PBEsol and LDA are each relaxed again in that functional, on its own lattice, and HSE06's are single points on the r²SCAN+rVV10 structures. Energies, gaps and charges are taken on four k-points that include Γ, after a search for lower electronic states, which also tries spin in the main method, and in the others if the gap is narrow. A gap is between the last filled and the first empty level there, a defect's included. The smooth cutoff is centred at 570 eV, or 510 eV in HSE06. The film is a bulk cell with no surfaces, whose plane is held at this strain from the same composition's stress-free wurtzite phase (positive is tensile). Its height is free. The cations are in one fixed quasi-random arrangement. Coordinations are Hoppe's effective ones, with their weighted bond lengths. The dopants' and vacancies' sites aren't searched again in the reversed state, so it can differ in energy. Uniform reversal is a climbing elastic band on which the columns of atoms along c are held in step. The atoms are otherwise free. A barrier is its top over the starting state. That top wasn't tested for a second unstable direction, so a lower way may lie beside it. The polarisation is half the charge that a reversal moves along c, by Berry phases. Those phases, and the images' and the reversed state's energies, are at (¼, ¼, ¼). The steepest slope is the field along c at which the band's own path would run downhill throughout. Nothing is relaxed in a field, so it only estimates the intrinsic coercive field. Real films switch by nuclei and moving walls, at lower fields. The free path holds no atoms, and its barrier depends on the cell's size. It was searched with PET-MAD, on which its way between the saddles rests. The other methods have only the saddle that is highest in the main one.", "known_errors": ["The checks against measurements give mean differences, for r²SCAN+rVV10 unless another method is named. Our marks were set beforehand. A value's is in brackets, and changes between compositions or stresses have to be within 50% of their size, with 80% going the right way.", "The polarisation, against the remanent one of AlScN, AlBN, AlYN, AlGdN, GaScN and ZnMgO films: 7% off on 15 values (mark 10%); the changes are 37% off; 6 of 6 go the right way. This met our marks.", "The steepest slope of a uniform reversal's energy against its polarisation, in stress-free cells, against alloy films' coercive fields: 4.0 times as large on 9 values (mark 50%). This missed our marks. In clamped AlScN it's 6 times. Films switch by nuclei and moving walls.", "That slope's relative changes, against those of coercive fields: the changes are 39% off; 12 of 14 go the right way. This met our marks.", "Barriers have no measured values. Other dopants weren't checked, nor the effects of vacancies.", "VASP's r²SCAN+rVV10 differs by 1% on 6 barriers (of 228 meV per formula unit on average).", "In undoped crystals, on 24 barriers (of 409 meV per formula unit on average), the differences from the RPA are 3% for r²SCAN+rVV10, 4% for r²SCAN, 8% for PBEsol, 4% for LDA and 2% for HSE06.", "The free path is searched twice, the second time harder, and the lower sound one is kept. ", "Our DFT code warns that the Berry phases' mesh is coarse, but 2×2×4 k-points changed 7 polarisations by 0.2% at most.", "Another quasi-random arrangement of the dopants changed 12 uniform barriers by 4% on average, and 19 meV per formula unit at most."], "starting_state": {"r²SCAN+rVV10": {"a_A": 3.284, "c_A": 5.246, "c_over_a": 1.597, "mean_u": 0.3821, "least_and_most_buckling_of_a_column_A": [0.3, 0.71], "volume_per_cation_site_A3": 24.51, "by_element": {"Ga": {"coordination": 4.0, "bond_A": 1.959, "bader_charge_e": 1.64}, "Y": {"coordination": 4.0, "bond_A": 2.214, "bader_charge_e": 2.0}, "N": {"coordination": 3.8, "bond_A": 1.978, "bader_charge_e": -1.7}}, "mean_stress_in_the_plane_GPa": 0.0}, "gap_eV": {"r²SCAN+rVV10": 2.33, "HSE06": 3.16}}, "uniform_reversal": {"by the layered hexagonal structure": {"motion": "Each buckled layer flattens, and buckles the other way.", "barrier_meV_per_formula_unit": {"r²SCAN+rVV10": 446.7, "r²SCAN": 439.5, "PBEsol": 420.2, "LDA": 442.2, "HSE06": 445.2}, "polarisation_uC_per_cm2": {"r²SCAN+rVV10": 120.7, "r²SCAN": 120.1, "PBEsol": 120.5, "LDA": 122.8}, "steepest_slope_as_a_field_there_and_back_MV_per_cm": {"r²SCAN+rVV10": [36.9, 37.0], "r²SCAN": [36.4, 36.5], "PBEsol": [34.7, 34.9], "LDA": [36.8, 37.1]}, "reversed_state's_energy_meV_per_formula_unit": {"r²SCAN+rVV10": 3.0, "r²SCAN": 2.8, "PBEsol": 2.4, "LDA": 2.8}, "r²SCAN+rVV10": {"anions'_mean_travel_against_the_cations_A": 1.236, "effective_charge_of_an_anion_over_that_travel_e": -2.99, "images": {"charge_switched_uC_per_cm2": [0.0, 4.6, 19.5, 40.2, 64.2, 92.3, 120.8, 150.0, 178.2, 202.9, 222.7, 237.1, 241.3], "energy_meV_per_formula_unit": [0.0, 8.8, 60.4, 169.2, 299.4, 408.2, 447.1, 406.4, 295.7, 161.2, 57.7, 10.2, 3.0], "largest_force_left_eV_per_A": 0.03}}, "top": {"r²SCAN+rVV10": {"a_A": 3.284, "c_A": 5.14, "c_over_a": 1.565, "mean_u": 0.4999, "least_and_most_buckling_of_a_column_A": [-0.01, 0.01], "volume_per_cation_site_A3": 24.01, "by_element": {"Ga": {"coordination": 3.1, "bond_A": 1.867, "bader_charge_e": 1.66}, "Y": {"coordination": 4.2, "bond_A": 2.19, "bader_charge_e": 2.0}, "N": {"coordination": 2.9, "bond_A": 1.883, "bader_charge_e": -1.72}}, "mean_stress_in_the_plane_GPa": -14.9}, "gap_eV": {"r²SCAN+rVV10": 2.09, "HSE06": 2.87}}}}, "lowest_free_path_found": {"search": "PET-MAD relaxed 10 paths, towards 1 reversed state. The one that was kept, by its r²SCAN+rVV10 top, began as the route by the layered hexagonal structure, taken by single columns. It has 18 high summits in PET-MAD, of which r²SCAN+rVV10 refined 1.", "barrier_meV_per_formula_unit": {"r²SCAN+rVV10": 95.3, "r²SCAN": 89.6, "PBEsol": 89.8, "LDA": 96.3, "HSE06": 87.5}, "r²SCAN+rVV10": {"barrier_eV_per_cell": 4.57, "barrier_over_the_lowest_uniform_one": 0.21, "columns_at_the_top": {"under a fifth of the way": 10, "on their way": 1, "over four fifths of the way": 13}}, "top": {"r²SCAN+rVV10": {"a_A": 3.284, "c_A": 5.353, "c_over_a": 1.63, "mean_u": 0.5131, "least_and_most_buckling_of_a_column_A": [-0.76, 0.74], "volume_per_cation_site_A3": 25.0, "by_element": {"Ga": {"coordination": 3.9, "bond_A": 1.951, "bader_charge_e": 1.64}, "Y": {"coordination": 4.0, "bond_A": 2.218, "bader_charge_e": 2.01}, "N": {"coordination": 3.7, "bond_A": 1.97, "bader_charge_e": -1.7}}, "mean_stress_in_the_plane_GPa": -0.6}, "gap_eV": {"r²SCAN+rVV10": 2.02, "HSE06": 2.84}}}, "changes": {"from": "GaN with Y on 16.7% of the cation sites, stress-free", "the barrier to uniform reversal by the layered hexagonal structure, in meV per formula unit": {"r²SCAN+rVV10": 88.1, "r²SCAN": 74.5, "PBEsol": 88.3, "LDA": 97.8, "HSE06": 84.6, "methods_agree_on_the_sign": "yes"}, "the barrier on the lowest free path found, in meV per formula unit": {"r²SCAN+rVV10": 5.1, "r²SCAN": 4.1, "PBEsol": 4.5, "LDA": 5.5, "HSE06": 4.3, "methods_agree_on_the_sign": "yes"}, "the polarisation that reverses by the layered hexagonal structure, in μC/cm²": {"r²SCAN+rVV10": 0.1, "r²SCAN": 0.1, "PBEsol": 0.1, "LDA": 0.1, "methods_agree_on_the_sign": "too close to tell"}}, "r²SCAN+rVV10_structure_at_the_top_by_the_layered_hexagonal_structure": {"cell_A": [[9.853, 0.0, 0.0], [0.0, 11.378, 0.0], [0.0, 0.0, 10.28]], "fractional_positions": {"Ga": "0.9996 0.0042 0.9658; 0.1632 0.2474 0.9609; 0.9986 0.1638 0.2224; 0.1674 0.4087 0.2225; 0.9917 0.9990 0.4737; 0.1552 0.2456 0.4781; 0.9924 0.1693 0.7199; 0.1605 0.4073 0.7151; 0.0071 0.4983 0.9593; 0.1592 0.7569 0.9634; 0.0076 0.6773 0.2123; 0.1639 0.9283 0.1979; 0.9936 0.5016 0.4837; 0.1560 0.7515 0.4685; 0.9946 0.6677 0.7304; 0.1574 0.9252 0.7361; 0.3304 0.0040 0.9670; 0.4978 0.2512 0.9636; 0.3275 0.1724 0.2154; 0.5014 0.3966 0.2228; 0.5069 0.2445 0.4819; 0.3275 0.1599 0.7245; 0.3311 0.4925 0.9654; 0.4969 0.7479 0.9633; 0.4954 0.9304 0.2177; 0.5049 0.7513 0.4782; 0.5044 0.9213 0.7212; 0.8355 0.2574 0.9724; 0.6671 0.1601 0.2228; 0.6727 0.9981 0.4742; 0.8316 0.2491 0.4728; 0.6729 0.1621 0.7211; 0.8398 0.4202 0.7246; 0.6677 0.5012 0.9788; 0.8393 0.7442 0.9728; 0.8410 0.9201 0.2287; 0.6744 0.5005 0.4691; 0.8379 0.7500 0.4723; 0.6806 0.6748 0.7239; 0.8378 0.9157 0.7145", "Y": "0.3287 0.0011 0.4690; 0.5146 0.4106 0.7251; 0.3214 0.6610 0.2091; 0.3306 0.4868 0.4687; 0.3266 0.6733 0.7234; 0.6703 0.9984 0.9691; 0.8452 0.4174 0.2211; 0.6655 0.6750 0.2222", "N": "0.0003 0.0053 0.2122; 0.1581 0.2472 0.2045; 0.9954 0.1612 0.4844; 0.1373 0.4034 0.4762; 0.9936 0.0061 0.7275; 0.1630 0.2429 0.7344; 0.9932 0.1694 0.9580; 0.1685 0.4125 0.9620; 0.0320 0.5187 0.2156; 0.1528 0.7703 0.1764; 0.0018 0.6626 0.4876; 0.1423 0.9088 0.4678; 0.0035 0.4995 0.7273; 0.1429 0.7656 0.7556; 0.9979 0.6611 0.9550; 0.1666 0.9274 0.9665; 0.3287 0.0082 0.2290; 0.5012 0.2360 0.2150; 0.3304 0.1919 0.4656; 0.5285 0.4054 0.4902; 0.3282 0.9955 0.7069; 0.4990 0.2229 0.7291; 0.3323 0.1676 0.9739; 0.4981 0.4175 0.9551; 0.3383 0.4702 0.2391; 0.4869 0.7735 0.2148; 0.3292 0.6832 0.4697; 0.5190 0.9115 0.4886; 0.3198 0.4881 0.6965; 0.5211 0.7568 0.7265; 0.3306 0.6591 0.9654; 0.4789 0.9096 0.9503; 0.6687 0.9966 0.2097; 0.8321 0.2317 0.2434; 0.6681 0.1603 0.4771; 0.8341 0.4175 0.4608; 0.6756 0.9987 0.7337; 0.8294 0.2572 0.7019; 0.6700 0.1870 0.9668; 0.8408 0.4201 0.9847; 0.6470 0.4894 0.1957; 0.8556 0.7595 0.2528; 0.6669 0.6632 0.4620; 0.8317 0.9168 0.4656; 0.6944 0.5168 0.7514; 0.8386 0.7547 0.6921; 0.6686 0.6721 0.9834; 0.8552 0.9025 0.9776"}}, "run_times": ["one route's r²SCAN+rVV10 relaxations and elastic bands in our DFT code, with starts and steps from PET-MAD (96 atoms): 1,339 s on 8 vCPUs (Intel Xeon).", "a search for paths with PET-MAD, and its r²SCAN+rVV10 saddles in our DFT code, 2 runs (96 atoms): 1,780 to 5,294 s each on 16 vCPUs (AMD EPYC, Intel Xeon).", "r²SCAN+rVV10 single points in our DFT code, with a search for lower electronic states and Bader charges (96 atoms): 518 s on 8 vCPUs (AMD EPYC).", "the phases, bands and saddle relaxed again in r²SCAN, in our DFT code, with steps from PET-MAD (96 atoms): 587 s on 8 vCPUs (AMD EPYC).", "r²SCAN single points in our DFT code, with a search for lower electronic states (96 atoms): 347 s on 8 vCPUs (Intel Xeon).", "the phases, bands and saddle relaxed again in PBEsol, in our DFT code, with steps from PET-MAD (96 atoms): 429 s on 8 vCPUs (AMD EPYC).", "PBEsol single points in our DFT code, with a search for lower electronic states (96 atoms): 112 s on 8 vCPUs (Intel Xeon).", "the phases, bands and saddle relaxed again in LDA, in our DFT code, with steps from PET-MAD (96 atoms): 1,225 s on 8 vCPUs (Intel Xeon).", "LDA single points in our DFT code, with a search for lower electronic states (96 atoms): 119 s on 8 vCPUs (Intel Xeon).", "HSE06 single points in our DFT code, with a search for lower electronic states (96 atoms): 31 s on one H100.", "r²SCAN+rVV10 single points in our DFT code, with a search for lower electronic states and Berry phases (96 atoms): 556 s on 8 vCPUs (AMD EPYC).", "r²SCAN single points in our DFT code, with a search for lower electronic states and Berry phases (96 atoms): 905 s on 8 vCPUs (Intel Xeon).", "PBEsol single points in our DFT code, with a search for lower electronic states and Berry phases (96 atoms): 275 s on 8 vCPUs (Intel Xeon).", "LDA single points in our DFT code, with a search for lower electronic states and Berry phases (96 atoms): 255 s on 8 vCPUs (Intel Xeon)."]}